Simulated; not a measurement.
{"formula": "V3IrPt2", "space_group": "Imma", "property": "Mössbauer parameters", "of": {"nucleus": "193Ir"}, "method": {"name": "r²SCAN", "program": "dft", "known_error": "These runs use the DFT code's usual PAW data, as the ground state did."}, "notes": ["The hyperfine field rests on the calculated magnetic order, leaves out its orbital and dipolar parts, which can be as large, and isn't given as a value. It has hardly been tested at this nucleus, and may be several times off.", "Spin–orbit coupling is left out, which can move the gradients at and beside Ir and Pt. In our tests it moved some heavy elements' by next to nothing, and Bi's in Bi₂Se₃ by over half.", "The gradients are those of the magnetic state, whose order, uneven filling of the orbitals or slight distortion can give a site a gradient or an asymmetry that the structure's symmetry forbids.", "The remaining notes are on the crystal's structure and ground state.", "r²SCAN can give a metal moments that are too large, or that the real one lacks, and can choose the wrong order."], "structure": {"cell": {"a": 3.843, "b": 7.59, "c": 11.521}, "sites": [["V", "4a", 0, 0, 0], ["V", "8h", 0, 0.0075, 0.3314], ["Ir", "4e", 0, 0.25, 0.1657], ["Pt", "4e", 0, 0.25, 0.5021], ["Pt", "4e", 0, 0.25, 0.8322]], "relaxed_in": "r²SCAN", "starting_structure": "a calculated one from the Alexandria database"}, "values": {"sites": {"Ir": {"isomer_shift_mm_per_s": 1.24, "quadrupole_splitting_mm_per_s": -0.23, "Vzz_1e21_V_per_m2": -1.4, "asymmetry": 0.57, "Vzz_axis": "along a", "contact_hyperfine_field_T": null}}}, "ground_state": {"method": "r²SCAN", "program": "dft", "energy_above_hull_meV_per_atom": 32, "magnetic_order": "ferrimagnetic", "kind_of_order_is_decided_in_this_method": false}, "notes_on_the_results": {"notes": ["The parameters are for atoms at rest. Velocities are for the γ ray of 73 keV. The splitting has the sign of eQVzz, for the ground level's tabulated quadrupole moment Q of +751 mb (Stone, IAEA, INDC(NDS)-0833, 2021).", "At Ir, a coarser mesh of k-points changes the quadrupole splitting by 0.02 mm/s.", "At Ir the calculation gives a contact hyperfine field of size 10.9 T.", "By Löwdin's projections in the DFT code, Ir's d orbitals hold 7.94 electrons, and dxy + dx²−y² − (dxz + dyz)/2 − dz² is 0.00, with z along the axis of Vzz. These counts move charge from anions to cations, so they compare only between sites with like neighbours, and to about 0.03 electron. A positive imbalance makes Vzz more positive, but uneven p orbitals, which aren't counted, often outweigh it.", "The isomer shift is against Ir metal, from the density at the nucleus by a straight line that is fitted to the measured shifts of 7 sites. So few sites make the known error itself unsure, and five of them are complex ions, which we calculated in salts of our own choice."]}, "run_times": {"this_property": ["r²SCAN single point with electric field gradients (12 atoms, 1,152 k-points, spin-polarised): 2.5 min on 16 vCPUs (Intel Xeon).", "r²SCAN single point with electric field gradients on a coarser k-mesh as a check (12 atoms, 540 k-points, spin-polarised): 6.2 min on 4 vCPUs (Intel Xeon).", "r²SCAN single point (12 atoms, 540 k-points, spin-polarised): 44 s on 16 vCPUs (AMD EPYC).", "Together these used 76 vCPU-minutes."]}}